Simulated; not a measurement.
{"formula": "LaCuBi2", "space_group": "P4/nmm", "property": "electric field gradients and quadrupole couplings", "method": {"name": "r²SCAN+rVV10", "program": "dft", "known_error": "In our tests on 74 crystals, 83 quadrupole couplings of various elements lay typically 10% from the measured ones, and within 25% four times in five, though small ones can be far off."}, "notes": ["The gradients are for atoms at rest. Vzz is the tensor's principal value of largest size. A coupling is the size of eQVzz/h, for the isotope's tabulated quadrupole moment Q (Stone, IAEA, INDC(NDS)-0833, 2021, and for Bi arXiv:2503.19488). A site's number counts its element's sites in the structure's order. The gradients are calculated with harder PAW data than usual, which can change the gradients at elements other than Bi by about a tenth.", "Spin–orbit coupling is left out, which can move the gradients at and beside Bi. In our tests it moved some heavy elements' by next to nothing, and Bi's in Bi₂Se₃ by over half."], "caution": "Some of these results are doubtful; see the notes after them.", "structure": {"origin_choice": 2, "cell": {"a": 4.564, "c": 10.128}, "sites": [["La", "2c", 0.25, 0.25, 0.2386], ["Cu", "2a", 0.75, 0.25, 0], ["Bi", "2b", 0.75, 0.25, 0.5], ["Bi", "2c", 0.25, 0.25, 0.8495]], "relaxed_in": "r²SCAN+rVV10", "starting_structure": "a calculated one from the Open Quantum Materials Database"}, "values": {"sites": {"La": {"Vzz_1e21_V_per_m2": -0.48, "asymmetry": 0.0, "isotope": "139La", "quadrupole_coupling_size_MHz": 2.4, "highest_NQR_line_MHz": 0.515}, "Cu": {"Vzz_1e21_V_per_m2": 0.07, "asymmetry": 0.0, "isotope": "63Cu", "quadrupole_coupling_size_MHz": 0.389, "highest_NQR_line_MHz": 0.195}, "Bi1": {"Vzz_1e21_V_per_m2": -82.6, "asymmetry": 0.0, "Vzz_axis": "along c", "isotope": "209Bi", "quadrupole_coupling_size_MHz": 842, "highest_NQR_line_MHz": 140}, "Bi2": {"Vzz_1e21_V_per_m2": 20.5, "asymmetry": 0.0, "Vzz_axis": "along c", "isotope": "209Bi", "quadrupole_coupling_size_MHz": 209, "highest_NQR_line_MHz": 34.9}}}, "ground_state": {"method": "r²SCAN+rVV10", "program": "dft", "energy_above_hull_meV_per_atom": 14, "magnetic_order": "none"}, "notes_on_the_results": {"notes": ["By Löwdin's projections, Bi1's p orbital along the axis of Vzz holds 1.35 electrons, and the two across it 0.99 each on average; Bi2's p orbital along the axis of Vzz holds 1.25 electrons, and the two across it 1.28 each on average. These counts move charge from anions to cations, so they compare only between sites with like neighbours, and to about 0.03 electron. In our tests such counts followed large changes of a gradient, but not always those of about 10%.", "At La and Cu, a coarser mesh of k-points may change the gradient by up to a quarter, or by 0.04 × 10²¹ V/m² where it is small."]}, "run_times": {"this_property": ["r²SCAN+rVV10 single point with electric field gradients, 2 runs (8 atoms, 800 eV cutoff): 26 s (968 k-points) and 49 s (1,960 k-points) on 16 vCPUs (AMD EPYC).", "r²SCAN+rVV10 single point (8 atoms, 432 k-points): 18 s on 4 vCPUs (AMD EPYC).", "Together these used 21 vCPU-minutes."]}}